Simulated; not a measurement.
{"formula": "CrCoP2", "space_group": "Pmc2_1", "property": "relaxed structure and formation energy", "method": {"name": "r²SCAN", "program": "dft", "known_error": "On magnetic metals in our tests, it missed measured formation enthalpies by 0.08 eV per atom and volumes by 2% on average. Its competing phases and elements may have used any of our builds. Put on one zero, their energies agreed within 0.13 meV per atom in nine of ten, but about one magnetic run in fifty ended in another state."}, "notes": ["A learned potential took the relaxation's first steps, and DFT finished it. No distortion of lower symmetry was looked for, except any that an order of spins or orbitals brings, so the crystal may be unstable against one.", "The hull is built from a list of measured and predicted phases of these elements, in the same method. Most of those were relaxed by a learned potential and then loosely by DFT, which in a few left the potential's cell as it was.", "In our tests the cohesive energies of 22 transition metals missed by 0.4 eV per atom on average, and a compound carries its elements' errors in proportion.", "The states at the Fermi level are averaged over about 0.1 eV.", "A label such as P1 counts that element's sites, in the structure's order.", "r²SCAN puts the magnetic metals Cr, Fe and Co too low in energy beside many of their compounds, so one that has been made can seem unstable, most of all where that element is among its competing phases. In our tests, the formation energies of CoSb, Co₂P, Zr₂Co, HfCo₂, FeGe, FeSi and Cr₃Si lay about 0.1 to 0.2 eV per atom above measured ones, but those of Pt's alloys with Cr or Fe (CrPt₃, FePt, FePt₃ and Fe₃Pt) lay about as far below.", "r²SCAN can give a metal moments that are too large, or that the real one lacks, and can choose the wrong order."], "values": {"formation_energy_eV_per_atom": -0.512, "energy_above_hull_meV_per_atom": 33, "cohesive_energy_eV_per_atom": 4.26, "band_gap_eV": 0.0, "states_at_fermi_level_per_eV_per_atom": 0.37, "unenhanced_sommerfeld_coefficient_mJ_per_K2_per_mol_of_atoms": 0.87, "density_g_per_cm3": 5.99, "volume_Å3_per_atom": 11.99, "magnetic_order": "antiferromagnetic", "kind_of_order_is_decided_in_this_method": true, "net_moment_μB_per_formula_unit": 0.0, "dimensions_of_bonding": 3, "is_polar": true, "nearest_neighbours_Å": {"Co–P": 2.22, "Cr–P": 2.3}, "neighbours": {"Cr": "6 P (1 at 2.30, 2 at 2.33 and 3 at 2.41 Å), 2 Cr at 2.67 Å and 2 Co at 2.81 Å [CrP₆ octahedron, angles 68 to 104°]", "Co": "6 P at 2.22 to 2.37 Å, 2 Co at 2.66 Å and 2 Cr at 2.81 Å [CoP₆ octahedron, angles 71 to 108°]", "P1": "4 Co (2 at 2.26 and 2 at 2.37 Å), 2 Cr at 2.30 and 2.41 Å and 2 P at 2.66 Å", "P2": "2 Co at 2.22 and 2.30 Å, 4 Cr (2 at 2.33 and 2 at 2.41 Å) and 2 P at 2.66 Å"}, "lowest_mixture_of_other_formulas": [{"formula": "CoP2", "space_group": "P2_1/c", "share_of_atoms": 0.375, "formation_energy_eV_per_atom": -0.519, "structure_is_from": "the Materials Project"}, {"formula": "CrCoP", "space_group": "Pnma", "share_of_atoms": 0.375, "formation_energy_eV_per_atom": -0.555, "structure_is_from": "the Materials Project"}, {"formula": "CrP", "space_group": "Pnma", "share_of_atoms": 0.25, "formation_energy_eV_per_atom": -0.571, "structure_is_from": "the Materials Project"}], "energy_above_that_mixture_meV_per_atom": 33}, "structure": {"cell": {"a": 3.195, "b": 5.767, "c": 5.205}, "sites": [["Cr", "2a", 0, 0.0501, 0], ["Co", "2b", 0.5, 0.4504, 0.0031], ["P", "2a", 0, 0.3317, 0.3135], ["P", "2b", 0.5, 0.1884, 0.69]], "relaxed_in": "r²SCAN", "before_relaxation": {"source": "a calculated one, made by putting other elements into a structure from the Materials Project or the Crystallography Open Database and relaxing it with the learned potential PET-OMat", "space_group": "Pmc2_1", "cell": {"a": 3.125, "b": 5.843, "c": 5.204}, "sites": [["Cr", "2a", 0, 0.0501, 0], ["Co", "2b", 0.5, 0.45, 0.005], ["P", "2a", 0, 0.3244, 0.3146], ["P", "2b", 0.5, 0.1875, 0.6917]]}}, "notes_on_the_results": {"notes": ["Through its 6 P, Cr shares faces with 2 Cr, edges with 2 Cr and 4 Co, and corners with 4 Cr (Cr–P–Cr 123°) and 8 Co. Through its 6 P, Co shares faces with 2 Co, edges with 4 Cr and 2 Co, and corners with 8 Cr and 4 Co (Co–P–Co 128°).", "The formation energy is relative to antiferromagnetic bcc Cr, ferromagnetic fcc Co (lower in r²SCAN than its usual form) and black P (measured enthalpies usually start from red P or else from white P, which lies higher).", "Another structure of this formula, one from OQMD in space group P2_1/m, lies 25 meV per atom above the crystal.", "The relaxed crystal is itself among the listed phases, one built by analogy with a form of MnCoP₂."]}, "run_times": {"relaxation_and_ground_state": ["The learned potential PET-OMat, first guess at the structure, which DFT may not use (8 atoms): 7 s on 4 vCPUs (AMD EPYC).", "r²SCAN single point, 6 runs (8 atoms): from 10 s (450 k-points, light settings) to 23 s (480 k-points, spin-polarised, light settings) on 4 vCPUs (AMD EPYC), summing to 1.8 min.", "r²SCAN single point, 18 runs (spin-polarised): from 10 s (8 atoms, 450 k-points, light settings) to 29 s (16 atoms, 504 k-points) on 16 vCPUs (AMD EPYC), summing to 4.8 min.", "r²SCAN relaxation, 4 runs (spin-polarised): from 19 s (8 atoms, 420 k-points, 8 steps) to 31 s (16 atoms, 216 k-points, 8 steps) on 16 vCPUs (AMD EPYC), summing to 1.7 min.", "r²SCAN single point, 3 runs (8 atoms, spin-polarised, light settings): from 3.7 min (384 k-points) to 4.4 min (432 k-points) on 4 vCPUs (AMD EPYC), summing to 12 min.", "r²SCAN single point with band energies (16 atoms, 504 k-points, bands at 211 k-points, spin-polarised): 59 s on 16 vCPUs (AMD EPYC).", "Together these used 2.9 vCPU-hours."]}}